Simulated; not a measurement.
{"formula": "Zr2FeNiIr2Al2", "space_group": "P-4m2", "property": "Mössbauer parameters", "of": {"nucleus": "193Ir"}, "method": {"name": "r²SCAN", "program": "dft", "known_error": "These runs use the DFT code's usual PAW data, as the ground state did."}, "notes": ["The hyperfine field rests on the calculated magnetic order, leaves out its orbital and dipolar parts, which can be as large, and isn't given as a value. It has hardly been tested at this nucleus, and may be several times off.", "Spin–orbit coupling is left out, which can move the gradients at and beside Ir. In our tests it moved some heavy elements' by next to nothing, and Bi's in Bi₂Se₃ by over half.", "The gradients are those of the magnetic state, whose order, uneven filling of the orbitals or slight distortion can give a site a gradient or an asymmetry that the structure's symmetry forbids.", "The remaining notes are on the crystal's structure and ground state.", "r²SCAN puts the magnetic metals Cr, Fe and Co too low in energy beside many of their compounds, so one that has been made can seem unstable, most of all where that element is among its competing phases.", "r²SCAN can give a metal moments that are too large, or that the real one lacks, and can choose the wrong order."], "values": {"sites": {"Ir1": {"isomer_shift_mm_per_s": 1.23, "quadrupole_splitting_mm_per_s": 1.44, "Vzz_1e21_V_per_m2": 9.32, "asymmetry": 0, "Vzz_axis": "along c", "contact_hyperfine_field_T": null}, "Ir2": {"isomer_shift_mm_per_s": 1.12, "quadrupole_splitting_mm_per_s": -1.3, "Vzz_1e21_V_per_m2": -8.41, "asymmetry": 0, "Vzz_axis": "along c", "contact_hyperfine_field_T": null}}, "mean_isomer_shift_mm_per_s": 1.17}, "structure": {"cell": {"a": 4.424, "c": 6.171}, "sites": [["Zr", "2g", 0, 0.5, 0.25], ["Fe", "1a", 0, 0, 0], ["Ni", "1c", 0.5, 0.5, 0.5], ["Ir", "1b", 0.5, 0.5, 0], ["Ir", "1d", 0, 0, 0.5], ["Al", "2g", 0, 0.5, 0.7536]], "relaxed_in": "r²SCAN", "starting_structure": "a calculated one from the Open Quantum Materials Database"}, "ground_state": {"method": "r²SCAN", "program": "dft", "energy_above_hull_meV_per_atom": 67, "magnetic_order": "antiferromagnetic"}, "notes_on_the_results": {"notes": ["The parameters are for atoms at rest. Velocities are for the γ ray of 73 keV. The splitting has the sign of eQVzz, for the ground level's tabulated quadrupole moment Q of +751 mb (Stone, IAEA, INDC(NDS)-0833, 2021). A site's number counts its element's sites in the structure's order.", "At Ir1 the calculation gives a contact hyperfine field of zero.", "At Ir2 the calculation gives a contact hyperfine field of zero.", "By Löwdin's projections in the DFT code, Ir1's d orbitals hold 8.05 electrons, and dxy + dx²−y² − (dxz + dyz)/2 − dz² is −0.01, with z along the axis of Vzz; Ir2's d orbitals hold 8.08 electrons, and dxy + dx²−y² − (dxz + dyz)/2 − dz² is +0.03, with z along the axis of Vzz. These counts move charge from anions to cations, so they compare only between sites with like neighbours, and to about 0.03 electron. A positive imbalance makes Vzz more positive, but uneven p orbitals, which aren't counted, often outweigh it.", "The isomer shift is against Ir metal, from the density at the nucleus by a straight line that is fitted to the measured shifts of 7 sites. So few sites make the known error itself unsure, and five of them are complex ions, which we calculated in salts of our own choice."]}, "run_times": {"this_property": ["r²SCAN single point with electric field gradients (16 atoms, 800 k-points, spin-polarised): 3.6 min on 16 vCPUs (Intel Xeon).", "r²SCAN single point with electric field gradients on a coarser k-mesh as a check (16 atoms, 392 k-points, spin-polarised): 5.6 min on 4 vCPUs (Intel Xeon).", "r²SCAN single point (16 atoms, 392 k-points, spin-polarised): 44 s on 16 vCPUs (AMD EPYC).", "Together these used 92 vCPU-minutes."]}}